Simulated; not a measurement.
{"material": "amorphous Hf₈₄Mg₁₆ oxynitride with 21% N", "nominal_atomic_percent": {"Hf": 31.52, "Mg": 6.0, "N": 13.12, "O": 49.36}, "how_its_cells_were_made": "The learned potential PET-MAD-S 1.6 cooled 6 melts of about 101 atoms (starting temperature 4200 to 4500 K) at 93 to 300 K/ps, with its pressure corrected to DFT's, to 45% of their starting temperature, and then to 300 K in a few ps. VASP, in r²SCAN+rVV10 without spin, then relaxed each glass's atoms and volume at 0 K. Springs kept the hot anions from pairing. So fast a quench leaves more disorder than a real glass has, and the composition may really crystallise or unmix.", "cell": "Number 5 of 6. One cell's values scatter about the glass's.", "atoms_in_the_cell": {"Hf": 30, "Mg": 6, "N": 12, "O": 48}, "structure": {"method": "A learned potential's quench, last relaxed in r²SCAN+rVV10 by our DFT code.", "cubic_cell_side_angstrom": 10.704, "positions_angstrom": {"Hf": [[1.3, 8.08, 0.44], [4.5, 9.87, 6.88], [9.07, 0.07, 1.01], [2.26, 2.07, 8.85], [4.81, 4.32, 7.64], [2.15, 5.06, 10.2], [6.98, 1.83, 7.34], [6.14, 3.55, 4.67], [10.04, 10.04, 8.59], [3.48, 9.74, 3.7], [1.63, 7.52, 7.94], [7.79, 3.06, 1.83], [5.82, 6.95, 5.05], [0.76, 1.0, 3.44], [9.93, 2.68, 9.57], [6.36, 6.15, 2.03], [4.72, 7.54, 9.71], [0.41, 4.7, 2.64], [3.49, 2.07, 5.52], [3.18, 6.14, 2.39], [0.79, 7.81, 4.7], [4.59, 10.65, 0.68], [6.52, 0.28, 3.79], [1.17, 4.69, 6.49], [8.95, 7.26, 7.24], [9.93, 2.19, 6.11], [8.89, 4.97, 4.93], [8.68, 8.25, 2.78], [7.28, 5.0, 9.65], [4.94, 3.04, 10.61]], "Mg": [[9.06, 10.14, 5.59], [1.6, 10.61, 6.35], [2.98, 2.96, 2.53], [1.75, 0.59, 0.63], [9.02, 7.84, 10.43], [6.93, 9.51, 8.79]], "N": [[2.76, 7.15, 9.71], [8.6, 9.87, 9.99], [3.41, 1.45, 10.43], [6.27, 3.31, 8.83], [6.56, 4.4, 0.8], [7.98, 10.11, 2.58], [8.97, 2.04, 0.56], [6.79, 2.17, 3.33], [4.44, 0.27, 5.05], [0.23, 8.29, 9.35], [1.3, 6.0, 1.15], [8.03, 3.3, 5.85]], "O": [[5.88, 0.29, 7.96], [10.47, 0.26, 6.77], [8.03, 6.87, 8.97], [3.5, 3.78, 9.17], [5.43, 5.26, 6.03], [4.8, 6.09, 3.52], [1.01, 2.76, 2.46], [9.13, 4.43, 9.54], [0.51, 2.95, 7.6], [5.41, 5.8, 8.98], [7.32, 0.4, 5.63], [6.88, 7.66, 3.46], [9.75, 1.09, 4.41], [9.17, 4.16, 2.79], [1.51, 9.82, 4.52], [1.34, 5.48, 8.35], [3.0, 3.78, 6.68], [10.37, 6.3, 3.8], [5.08, 9.96, 2.52], [7.76, 6.69, 5.8], [8.46, 9.23, 7.37], [7.89, 7.0, 1.12], [9.68, 8.7, 4.43], [0.65, 0.81, 9.49], [2.41, 7.83, 3.2], [4.23, 3.11, 4.01], [7.07, 5.08, 3.78], [0.24, 0.1, 1.71], [1.07, 3.35, 10.18], [1.55, 1.7, 5.24], [0.09, 8.22, 6.69], [1.85, 6.56, 5.98], [3.09, 0.96, 7.37], [5.87, 1.52, 0.78], [2.65, 9.15, 7.29], [5.33, 2.67, 6.41], [4.57, 8.47, 5.22], [10.16, 8.35, 1.35], [8.86, 1.69, 8.07], [10.67, 3.84, 5.0], [2.7, 9.52, 0.7], [2.2, 4.87, 3.52], [5.4, 8.32, 7.88], [9.95, 5.61, 6.63], [3.58, 4.25, 1.06], [4.77, 6.85, 1.0], [2.8, 0.78, 2.67], [5.51, 9.32, 10.3]]}}, "density": {"method": "The volume that VASP's r²SCAN+rVV10 gave after the learned potential's quench.", "known_error": "It was 4% from the measured density (root mean square) in 45 oxide glasses and dense films.", "g_per_cm3": 8.72}, "thermal_conductivity": {"method": "Calculated by the harmonic theory of Allen and Feldman, in r²SCAN+rVV10 without spin, by our plane-wave PAW DFT code. That relaxed the cell's atoms again at its volume, to 0.003 eV/Å, and found its force constants by perturbation theory, at 500 eV and Γ. They were interpolated to 4×4×4 wavevectors, with the long-ranged forces of the Born charges. A mode's diffusivity sums its couplings to the others by the heat flux, and we gave that sum's delta function a Gaussian's standard deviation of 1.2 meV, which is four spacings of the lower half of the modes. The modes have Bose–Einstein statistics, and the structure is frozen at every temperature. Anharmonicity, the long free paths of sound waves, any electrons' heat and a film's interfaces are left out.", "known_error": "It usually reads low, and it failed its check on films. For about 55 bulk oxide glasses at room temperature, it gave a median 0.8 of the measured value, and 0.65 to 1.1 for eight in ten. About a quarter of those were measured as diffusivities, which we multiplied by our own heat capacities. For 19 oxide and nitride films the median was 0.8 too, but that range was 0.5 to 1.6, and it predicted the changes between one laboratory's films no better than assuming none. In–Zn and In–Ga–Zn oxides read 0.45 to 0.75, and no oxide of Hf or Zr could be checked. Other temperatures are nearly unchecked, and the cold values can be much lower still, as Si₃N₄'s was at 100 K.", "at_300_k_w_per_m_k": 0.754, "along_x_y_and_z_at_300_k_w_per_m_k": [0.774, 0.761, 0.727], "by_temperature_w_per_m_k": {"100 K": 0.383, "150 K": 0.52, "200 K": 0.624, "250 K": 0.7, "300 K": 0.754, "400 K": 0.823, "500 K": 0.862, "600 K": 0.885}}, "dielectric_response": {"method": "Perturbation theory in r²SCAN+rVV10 by our DFT code, on a shifted 2×2×2 mesh, with the ions' part from the harmonic modes at Γ. One soft mode can dominate that part in a cell.", "known_error": "These weren't themselves checked against measurements. In 356 oxide cells both constants were a median 2% above those of a method in VASP, whose static constant erred by about 25% against measured oxides. That one was 1.6 to 1.8 times too high for five of nine films with much La or Zr, and only 0.4 to 0.6 of the four highest measured constants, those of Nb₂O₅, SrTa₂O₆, LaLuO₃ and a bismuth borate.", "electronic_dielectric_constant": 4.64, "static_dielectric_constant": 18.7, "mean_born_charges_e": {"Hf": 4.83, "Mg": 2.13, "N": -3.02, "O": -2.53}}, "notes_on_the_results": {"remarks": ["1 of the 6 melts showed Bragg peaks at first, and ended amorphous only when cooled again, faster."]}, "run_times": ["r²SCAN+rVV10 relaxation, perturbation theory with a field and Allen–Feldman sums in our DFT code (96 atoms): 636 s on 16 vCPUs (AMD EPYC)."]}